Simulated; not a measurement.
{"formula": "CaTi2O5", "space_group": "Pbam", "property": "point defect", "of": {"defect": "O vacancy", "site": ["O", "4f", 0, 0.5, 0.2871]}, "method": {"name": "DD-RSH-CAM supercell at one k-point, with the atoms held where r²SCAN left them after a search in PBEsol, and corrected for its size", "program": "VASP 6.6.1, with our DFT code for the band gap and the permittivities, and pydefect 0.10.1 for the correction", "known_error": "Seven anion vacancies' levels were 0.2 eV from measured ones on average."}, "notes": ["The remaining notes are on the crystal's structure and ground state.", "In a wide-gap oxide of Ti, V, Nb, Ta, Mo or W, the gap in r²SCAN is typically 0 to 15% below the measured edge of absorption, by our tests."], "caution": "Some of these results are doubtful; see the notes after them.", "structure": {"cell": {"a": 7.559, "b": 8.531, "c": 5.854}, "sites": [["Ca", "4g", 0.1362, 0.3353, 0], ["Ti", "4e", 0, 0, 0.2407], ["Ti", "4h", 0.1152, 0.6424, 0.5], ["O", "4f", 0, 0.5, 0.2871], ["O", "4g", 0.1566, 0.0564, 0], ["O", "4h", 0.1585, 0.0742, 0.5], ["O", "8i", 0.1046, 0.7946, 0.2606]], "relaxed_in": "r²SCAN", "starting_structure": "a guess, made by putting other elements into another crystal's structure, and relaxing or resizing it with learned potentials"}, "values": {"host_band_gap_eV": 5.52, "stable_charges": null, "transition_levels": [{"charges": "+2/+1", "above_valence_band_eV": null, "below_conduction_band_eV": null}, {"charges": "+1/0", "above_valence_band_eV": null, "below_conduction_band_eV": null}]}, "ground_state": {"method": "r²SCAN", "program": "our DFT code", "energy_above_hull_meV_per_atom": 0, "magnetic_order": "none"}, "notes_on_the_results": {"notes": ["Charges from +2 to 0 were calculated, in a supercell of 64 atoms whose images lie 9.6 Å apart. There, at one mean-value k-point, away from Γ, VASP relaxed seven defect structures with PBEsol, and then, with r²SCAN, the best at each charge that the defect held. A relaxation stops, often at its first step in the second functional, once it is predicted to gain under 4 meV more in the first or 8 meV in the second, and that gain is counted. One that runs out of steps may have up to 50 meV left. The size correction (after Kumagai and Oba) uses a static permittivity of 15 to 44 by axis. Of three sites it is on the one that is lowest at a charge of +2, by 1.21 and 1.31 eV in PBEsol. Its other charges were started only there, and on another site its levels may differ. Of the four sites that O has, only three were calculated.", "VASP then ran DD-RSH-CAM on two of the defect's structures and on the perfect cell, with the atoms held. Those are the states that were stable in r²SCAN or might become so, and the hybrid hasn't tested any other charge. The valence-band top is the perfect cell's highest level, moved by r²SCAN's step from its k-point to the true top, and the gap of 5.5 eV is DD-RSH-CAM's by our DFT code. DD-RSH-CAM's share of exact exchange falls from 100% at short range to 21% at long range, which is the inverse of the crystal's electronic permittivity, and is half way between at 0.3 Å. Where a band edge is made of d levels whose shell isn't full, DD-RSH-CAM's gap can be far too wide: by 1 to 3 eV in the monoxides from MnO to NiO (Liu et al., 2020, J. Phys.: Condens. Matter 32, 015502). In our tests it is 0.7 eV too wide in TiO₂, whose shell is empty, and in LiCoO₂, whose cobalt has no moment, it is 6.5 eV where HSE06 gives 4.2.", "The study in r²SCAN has these doubts. An electron traps itself beside it by 0.26 eV, and in the perfect crystal by 0.43 eV, so the defect hardly binds it, and the energy and levels at a charge of +1 aren't counted. The hybrid ran only on its structures, so a level beside a charge of +1 isn't settled here either.", "As the Fermi level rises through the gap, the defect's charge seems to go from +2 to +1, then 0. (+2/+1) isn't settled, and came out 4.68 eV above the valence-band top and 0.85 eV below the conduction-band bottom. (+1/0) isn't settled: at a charge of 0, a further electron may well be held like the one before it, but this method can't show by how much. It isn't known whether the defect can turn negative.", "Counting from the valence-band top, the study from r²SCAN's energies, in HSE06's gap of 4.3 eV, has (+2/+1) at 4.03 eV; (+1/0) not settled. That puts (+2/+1) 0.26 eV below HSE06's conduction-band bottom. That study's energy at a charge of +1 isn't plain r²SCAN's, whose self-interaction tends to spread a carrier. The trapped electron's energy is taken from its orbital, as calculated in the same structure without that carrier. Not all of that study's levels are settled.", "At a charge of +2, its 2 nearest Ti (at first 1.95 Å away) move about 0.25 Å outwards. At a charge of +1, with one unpaired electron and 86% of the atoms' spin on one Ti, its 2 nearest Ti (at first 1.95 Å away) move about 0.25 Å outwards.", "At a charge of +1, DD-RSH-CAM leaves a force of 1.4 eV/Å, net of any in the perfect cell, on an atom, so that state might gain up to some tenths of an eV by relaxing."]}, "run_times": {"this_property": ["Our DFT code, r²SCAN DFPT permittivity and Born charges with their ground state (32 atoms, 24 k-points, further k-points of its own for the field's response): 24 s on 16 vCPUs (AMD EPYC).", "Our DFT code, RPA@r²SCAN dielectric matrix at one q-point with its ground state (32 atoms, 2 k-points, 1,575 empty bands, 150 eV screening cutoff): 50 s on 16 vCPUs (AMD EPYC).", "Our DFT code, DD-RSH-CAM single point (32 atoms, 16 k-points): 2.2 min on 16 vCPUs (AMD EPYC).", "Our DFT code, DD-RSH-CAM's screened stand-in single point with band energies (32 atoms, 16 k-points, bands at 4 k-points): 3.5 min on 16 vCPUs (AMD EPYC).", "Our DFT code, r²SCAN single point (32 atoms, 24 k-points): 18 s on 4 vCPUs (AMD EPYC).", "Our DFT code, HSE06 single point with band energies (32 atoms, 16 k-points, bands at 4 k-points): 3.1 min on 16 vCPUs (AMD EPYC).", "Our DFT code, r²SCAN single point with band energies (32 atoms, 54 k-points, bands at 4 k-points): 24 s on 4 vCPUs (AMD EPYC).", "Our DFT code, r²SCAN DFPT Γ-point phonons, permittivity and Born charges with their ground state (32 atoms, 24 k-points, further k-points of its own for the field's response): 92 s on 16 vCPUs (AMD EPYC).", "pydefect, finite-size charge corrections, 11 runs: 2 to 3 s each on 4 vCPUs, summing to 27 s.", "Its runs, timed or not, include those on the perfect crystal, and the semilocal search for the defect's structures."]}}